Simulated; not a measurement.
{"formula": "Hf3ZrFe4", "space_group": "P4/mmm", "property": "relaxed structure and formation energy", "method": {"name": "r²SCAN", "program": "our DFT code", "known_error": "On magnetic metals in our tests, it missed measured formation enthalpies by 0.08 eV per atom and volumes by 2% on average. Its competing phases and elements may have used any of our builds. Put on one zero, their energies agreed within 0.13 meV per atom in nine of ten, but about one magnetic run in fifty ended in another state."}, "notes": ["A learned potential took the relaxation's first steps, and DFT finished it. No distortion of lower symmetry was looked for, except any that an order of spins or orbitals brings, so the crystal may be unstable against one.", "The values with spin–orbit coupling rest on a further run, with no atom moved and the spins started along c. All the others leave it out. In our tests on six compounds, our DFT code and VASP differed by 0.01 eV per atom on average in the coupling's effect on the formation energy.", "The hull is built from a list of measured and predicted phases of these elements, in the same method. Most of those were relaxed by a learned potential and then loosely by DFT, which in a few left the potential's cell as it was.", "In our tests the cohesive energies of 22 transition metals missed by 0.4 eV per atom on average, and a compound carries its elements' errors in proportion.", "The states at the Fermi level are averaged over about 0.1 eV.", "A label such as Hf1 counts that element's sites, in the structure's order.", "The formation energy is relative to hcp Hf, ω-Zr (lower in r²SCAN than its usual form) and ferromagnetic bcc Fe.", "Our list of phases has no other structure of this formula, so none was compared.", "r²SCAN puts the magnetic metals Cr, Fe and Co too low in energy beside many of their compounds, so one that has been made can seem unstable, most of all where that element is among its competing phases. In our tests, the formation energies of CoSb, Co₂P, Zr₂Co, HfCo₂, FeGe, FeSi and Cr₃Si lay about 0.1 to 0.2 eV per atom above measured ones, but those of Pt's alloys with Cr or Fe (CrPt₃, FePt, FePt₃ and Fe₃Pt) lay about as far below.", "r²SCAN can give a metal moments that are too large, or that the real one lacks, and can choose the wrong order."], "values": {"formation_energy_eV_per_atom": -0.103, "energy_above_hull_meV_per_atom": 95, "cohesive_energy_eV_per_atom": 5.53, "band_gap_eV": 0.0, "states_at_fermi_level_per_eV_per_atom": 0.33, "unenhanced_sommerfeld_coefficient_mJ_per_K2_per_mol_of_atoms": 0.77, "density_g_per_cm3": 11.34, "volume_Å3_per_atom": 15.57, "magnetic_order": "antiferromagnetic", "kind_of_order_is_decided_in_this_method": true, "net_moment_μB_per_formula_unit": 0.0, "formation_energy_with_spin_orbit_eV_per_atom": -0.113, "band_gap_with_spin_orbit_eV": 0.0, "states_at_fermi_level_with_spin_orbit_per_eV_per_atom": 0.33, "dimensions_of_bonding": 3, "is_polar": false, "nearest_neighbours_Å": {"Hf–Fe": 2.72, "Zr–Fe": 2.74}, "neighbours": {"Hf1": "8 Fe at 2.72 Å and 6 Hf (2 at 3.11 and 4 at 3.16 Å)", "Hf2": "8 Fe at 2.72 Å, 5 Hf (1 at 3.11 and 4 at 3.16 Å) and 1 Zr at 3.14 Å", "Zr": "8 Fe at 2.74 Å, 2 Hf at 3.14 Å and 4 Zr at 3.16 Å", "Fe1": "8 Hf at 2.72 Å and 6 Fe (2 at 3.11 and 4 at 3.16 Å)", "Fe2": "4 Hf at 2.72 Å, 4 Zr at 2.74 Å and 6 Fe (1 at 3.11, 4 at 3.16 and 1 at 3.17 Å)"}, "lowest_mixture_of_other_formulas": [{"formula": "HfFe2", "space_group": "Fd-3m", "share_of_atoms": 0.75, "formation_energy_eV_per_atom": -0.256, "structure_is_from": "the Materials Project"}, {"formula": "HfZr2", "space_group": "P6/mmm", "share_of_atoms": 0.188, "formation_energy_eV_per_atom": -0.03, "structure_is_from": "OQMD"}, {"formula": "Hf", "share_of_atoms": 0.062}], "energy_above_that_mixture_meV_per_atom": 95}, "structure": {"cell": {"a": 3.158, "c": 12.486}, "sites": [["Hf", "1a", 0, 0, 0], ["Hf", "2g", 0, 0, 0.2488], ["Zr", "1b", 0, 0, 0.5], ["Fe", "2h", 0.5, 0.5, 0.1244], ["Fe", "2h", 0.5, 0.5, 0.3732]], "relaxed_in": "r²SCAN", "before_relaxation": {"source": "a calculated one from the Alexandria database", "space_group": "P4/mmm", "cell": {"a": 3.144, "c": 12.589}, "sites": [["Hf", "1a", 0, 0, 0], ["Hf", "2g", 0, 0, 0.249], ["Zr", "1b", 0, 0, 0.5], ["Fe", "2h", 0.5, 0.5, 0.1241], ["Fe", "2h", 0.5, 0.5, 0.3723]]}}, "notes_on_the_results": {"notes": ["The relaxed crystal is itself among the listed phases, one from Alexandria."]}, "run_times": {"relaxation_and_ground_state": ["The learned potential PET-OMat, first guess at the structure, which DFT may not use (8 atoms): 10 s on 4 vCPUs (AMD EPYC).", "Our DFT code, r²SCAN single point, 5 runs (spin-polarised): from 49 s (8 atoms, 256 k-points, light settings) to 6.6 min (16 atoms, 128 k-points, light settings) on 4 vCPUs (Intel Xeon), summing to 20 min.", "Our DFT code, r²SCAN relaxation, 7 runs (spin-polarised): from 14 s (8 atoms, 676 k-points, 4 steps) to 1.9 min (16 atoms, 144 k-points, 5 steps) on 16 vCPUs, summing to 4.0 min.", "Our DFT code, r²SCAN single point, 23 runs: from 10 s (8 atoms, 256 k-points, light settings) to 1.8 min (16 atoms, 128 k-points, spin-polarised, light settings) on 4 vCPUs (Intel Xeon), summing to 21 min.", "Our DFT code, r²SCAN single point, 9 runs (16 atoms, spin-polarised): from 10 s (128 k-points, light settings) to 67 s (384 k-points) on 16 vCPUs, summing to 4.5 min.", "Our DFT code, r²SCAN single point with band energies (8 atoms, 768 k-points, bands at 198 k-points, spin-polarised): 24 s on 16 vCPUs (AMD EPYC).", "Our DFT code, r²SCAN single point with density of states (8 atoms, 243 k-points, 1,944-point k-mesh for the density of states, spin-polarised): 15 s on 16 vCPUs (AMD EPYC).", "Our DFT code, r²SCAN+SOC single point with density of states (8 atoms, 243 k-points, 1,944-point k-mesh for the density of states): 35 s on 16 vCPUs (AMD EPYC).", "Together these used 5.4 vCPU-hours."]}}